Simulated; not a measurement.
{"formula": "Dy4GaSbS9", "space_group": "Aea2", "property": "the gap in a hybrid that is tuned to an exact condition in this crystal", "method": {"name": "an optimally tuned hybrid, starting from the crystal as relaxed in r²SCAN", "program": "Our DFT code; Quantum ESPRESSO 7.5 and the patched development version 8.0dev_s227 for the tuning; Wannier90 4.0.3", "run_in": "an optimally tuned hybrid", "in_general": "It is a PBE-based variant of Wing et al.'s hybrid (arXiv:2012.03278). Exact exchange has a share 1/ε∞ at long range. At short range it is tuned until removing an electron from a valence Wannier function costs its level's depth. Elements beyond Ni bring spin–orbit coupling. On 16 simple solids' measured cells, ours missed measured gaps by 0.13 eV on average, 0.4 at worst, allowing for omitted zero-point motion. Quantum ESPRESSO gives the energies, Wannier90 the function, pydefect the images' term and our DFT code the bands. Our own scripts find the share and the function's level and spread, and take spin–orbit coupling and off-mesh edges from a simpler hybrid.", "caveats": ["With r²SCAN's permittivity in place of a hybrid's, this version's gaps lay 0.1 eV under the published method's on average in 16 solids, and 0.3 eV under at most.", "Our PAW files hold the 4f electrons of Dy in the core, as those of a trivalent ion, so its 4f moments and levels are left out unless a method treats that shell by name."]}, "notes": ["The crystal as relaxed in r²SCAN was calculated, with no atom moved, in a hybrid based on PBE whose share of exact exchange changes smoothly with the distance between electrons, from one value to another, and is half-way at 1.3 Å. That distance, set by a range parameter of 0.2 per bohr, is held fixed. Quantum ESPRESSO and Wannier90 tuned the share, and our DFT code gave the bands.", "The 4f electrons of Dy are held in the core, so this is the gap between the other bands, and any 4f level inside it is missed. The hybrid's stated error wasn't measured on such crystals.", "Our DFT code can't include spin–orbit coupling with that core, and with Sb present the coupling may narrow the gap, by anything from next to nothing to some tenths of an eV or more."], "structure": {"cell": {"a": 13.488, "b": 13.842, "c": 14.099}, "sites": [["Dy", "8b", 0.0995, 0.1716, 0], ["Dy", "8b", 0.1039, 0.1093, 0.4534], ["Dy", "8b", 0.1865, 0.1659, 0.719], ["Dy", "8b", 0.1883, 0.3902, 0.4919], ["Ga", "8b", 0.0903, 0.3947, 0.2272], ["Sb", "8b", 0.1141, 0.4204, 0.7634], ["S", "4a", 0, 0, 0.0081], ["S", "4a", 0, 0, 0.6341], ["S", "8b", 0.014, 0.1928, 0.8197], ["S", "8b", 0.0695, 0.254, 0.575], ["S", "8b", 0.0819, 0.0945, 0.257], ["S", "8b", 0.0996, 0.4093, 0.9366], ["S", "8b", 0.1886, 0.3005, 0.1322], ["S", "8b", 0.1968, 0.4866, 0.316], ["S", "8b", 0.2442, 0.2321, 0.3873], ["S", "8b", 0.2464, 0.0578, 0.0713]], "relaxed_in": "r²SCAN", "starting_structure": "a measured one from the Crystallography Open Database"}, "values": {"band_gap_by_the_optimally_tuned_hybrid_in_eV": 3.5, "excess_of_the_least_direct_gap_over_the_band_gap_by_the_optimally_tuned_hybrid_in_eV": 0.03, "tuned_share_of_exact_exchange_at_short_range_in_%": 30.4, "spread_of_the_Wannier_function_that_it's_tuned_on_in_Å²": 2.44}, "notes_on_the_results": {"notes": ["At long range the share is 13.9%, the inverse of the electronic permittivity, which by perturbation theory in r²SCAN is 7.20, the mean of the principal values 6.81, 7.17 and 7.63.", "The share at short range was tuned on a Wannier function of the topmost isolated valence bands (26 per formula unit). Of the functions nearest to S, which make up 97% of the levels near the valence top, it had the highest mean level in a first trial. Its centre is at S, and its spread is 2.44 Å².", "In exact theory, taking an electron out of the highest filled level costs just that level's depth. A solid's bands are too spread out to show whether a hybrid obeys this, so it is asked of the function. In a cell of 60 atoms, with 0.25 eV added for the hole's periodic images, taking the electron out cost 0.09 eV more than the depth at a share of 26%, and 0.01 eV more than the depth at a share of 30%. A straight line through those gives the tuned share, 30.4%. An error of a tenth in the images' term would move that by 1.3 points.", "Band gap in the tuned hybrid, without spin–orbit coupling: 3.50 eV, indirect, from a point near k = (0.35, 0.03, 0) to the zone-boundary point k = (0, 0, 1). The least direct gap is 3.53 eV, at a point near k = (0.28, 0.04, 0.06). Here k is in the reciprocal axes of the conventional cell."]}, "run_times": {"this_calculation": ["Our DFT code, r²SCAN DFPT permittivity and Born charges with their ground state (60 atoms, 16 k-points, 144-point k-mesh for the field's response in a reduced basis): 62 min on 32 vCPUs (Intel Xeon).", "pydefect, image-charge correction: 2 s on 4 vCPUs (Intel Xeon).", "Our DFT code, PBE-based global hybrid single point with band energies (60 atoms, 4 k-points, bands at 6 k-points): 17 min on 32 vCPUs (AMD EPYC).", "Our DFT code, range-separated hybrid single point (60 atoms, 4 k-points): 4.8 min on 32 vCPUs (AMD EPYC)."]}}